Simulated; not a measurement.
{"title": "The residual resistivity of WSi2 (C11b) with C between the sites, 12.2 for each 100 of all its sites", "composition, at.%": {"W": 29.7, "Si": 59.4, "C": 10.8}, "the perfect crystal": "WSi2 (C11b), I4/mmm (139)", "series": ["The residual resistivity of WSi2 (C11b) with C between the sites", "The residual resistivity of WSi2 (C11b) with defects, about 12 for each 100 of all the crystal's sites", "The residual resistivity of conductors with C between the sites, about 12 for each 100 of all the crystal's sites"], "method": "The Kubo–Greenwood formula, summed by our own script on the levels and velocities of plane-wave PAW DFT in VASP 6.6.1, in r²SCAN, PBEsol and LDA, all on structures that PBEsol relaxed at 520 eV on 2×2×2 k-points. Each method has one self-consistent run on each cell, on 8 other inequivalent k-points, at 400 eV, with a Gaussian smearing of 0.1 eV and the PBE PAW datasets C, Si and W. The runs have no spin, and no moments were tried. A periodic cell conducts perfectly by itself, so each one's conductivity, as a mean over directions, was summed with an added scattering rate η of 0.1 to 0.5 eV (a Lorentzian's half width), and fitted to 1/(ρ + aη) + cη. The result is the cells' mean ρ, and the extrapolation is our own. The atoms are at rest, so it leaves out phonons, as well as grain boundaries, surfaces, spin–orbit coupling and localisation beyond the cell.", "structures found by": "Three supercells of different shapes each had 63 W and 126 Si sites. In each, 23 C atoms were put at random, but at least 2.45 Å apart, on images of one place. That place is the lowest that the learned potential PET-MAD found for a lone one, by relaxing it from 8 holes and points between neighbours. Each cell was shaken and relaxed on PET-MAD, and PBEsol then relaxed its atoms and its cell. The disorder is frozen in, and wasn't annealed. We didn't calculate whether the crystal would hold so much, or would hold it in this form, so a real film may instead have other defects, clusters or a second phase.", "our tests": "We compared about 680 of our results with about 3 defects for each 100 sites, in PBEsol, with the dilute limit by another method and program, which they needn't match exactly. In hosts with ample carriers, about 530 defects with no spin gave a median of 0.99 times that limit, with four fifths between 0.78 and 1.22 times, and all between 0.3 and 2.5. Another 70 weak scatterers, whose limit is under 5 µΩ·cm, gave 0.8 to 2.3 times, and 34 that were run with spin 0.2 to 1.9. In semimetals and other hosts with few carriers, 46 gave 0.1 to 3.3 times. That leaves out the cases that we call unresolved and ten whose guests lay in another place, and no larger amount was compared. The functionals share these errors, so their spread is no bound on them.", "lab check": "This method narrowly passed its lab check on crystals. r²SCAN (or PBEsol, for three with moments) was off by a factor of 1.32 on average, where our limit for passing is 1.35, against the measured residual resistivities of 21 crystals with 2 to 26% of vacancies or solutes. It gave 0.6 to 1.3 times the measured value, but 3.5 times for one nitride whose perfect crystal is unstable. It put in the right order all ten pairs that differ only in amount, and whose measured values differ by over 20%. None had interstitials or exchanged atoms, and none was of NiAl, TiN, Ru, Mo, Rh or Ir.", "doubts": ["Some of these results are doubtful; see the notes after them."], "results": {"r²SCAN": {"the residual resistivity, in µΩ·cm": 448, "the same from each cell alone, µΩ·cm": [449, 478, 418], "the same from η of 0.2 to 0.6 eV, µΩ·cm": 456, "the same for the perfect crystal, which should give zero, µΩ·cm": 1.3, "states at the Fermi level, per eV and atom": 0.2, "the perfect crystal's states there": 0.069}, "PBEsol": {"the residual resistivity, in µΩ·cm": 398, "the same from each cell alone, µΩ·cm": [393, 431, 371], "the same from η of 0.2 to 0.6 eV, µΩ·cm": 403, "the same for the perfect crystal, which should give zero, µΩ·cm": 1.2, "states at the Fermi level, per eV and atom": 0.23, "the perfect crystal's states there": 0.073}, "LDA": {"the residual resistivity, in µΩ·cm": 393, "the same from each cell alone, µΩ·cm": [388, 426, 366], "the same from η of 0.2 to 0.6 eV, µΩ·cm": 398, "the same for the perfect crystal, which should give zero, µΩ·cm": 1.2, "states at the Fermi level, per eV and atom": 0.23, "the perfect crystal's states there": 0.074}}, "the methods' range, as % of their mean": 13, "the resistivity over the number of defects for each 100 of all the sites, µΩ·cm": {"r²SCAN": 37, "PBEsol": 33, "LDA": 32}, "each element's rough share of the states at the Fermi level within the atoms' spheres, in r²SCAN, %": {"W": 78, "Si": 16, "C": 6}, "the relaxed cells, in PBEsol": {"density, g/cm³": 9.29, "the perfect crystal's density, g/cm³": 9.95, "swelling over the perfect crystal with as many sites, % by volume (unsure by 0.5 points or more)": 9.1, "a guest's mean number of host atoms within 1.25 times its distance from the second nearest": {"Si": 3.0, "W": 1.9}, "the largest principal strain of any cell against the perfect crystal, at equal volumes, % (unsure by up to 2 points)": 4.3, "rms move of the atoms from their sites, Å": 0.27, "shortest and typical distance from an atom of the first element to the nearest of the second, Å": {"C–C": [2.59, 3.07], "C–W": [1.92, 2.07], "C–Si": [1.82, 1.86], "W–W": [2.9, 3.14], "W–Si": [2.38, 2.52], "Si–Si": [2.39, 2.55]}}, "the first cell": {"vectors, Å": [[-11.315, 4.938, 4.187], [6.503, 9.817, 8.55], [1.53, 7.881, -12.374]], "atoms, Å": [["C", 4.97, 15.63, -2.6], ["C", -8.6, 6.41, 1.23], ["C", 1.47, 6.72, 4.76], ["C", -0.36, 7.93, -2.91], ["C", 0.15, 1.97, -1.18], ["C", 1.62, 13.53, 3.24], ["C", -1.68, 18.88, -2.78], ["C", 1.64, 10.51, 3.04], ["C", 3.68, 11.25, -2.86], ["C", 1.6, 16.58, 3.42], ["C", -1.5, 7.09, 5.49], ["C", -4.98, 12.47, -5.12], ["C", 1.15, 6.41, -9.38], ["C", -2.75, 4.9, 3.01], ["C", -3.35, 10.77, -6.77], ["C", 0.09, 14.95, -1.0], ["C", -0.99, 9.67, 7.1], ["C", -4.48, 6.51, 1.28], ["C", -7.2, 8.05, -2.71], ["C", 1.42, 6.39, -4.72], ["C", -3.33, 17.63, 1.13], ["C", -3.35, 15.04, 1.29], ["C", 4.77, 10.19, 3.13], ["Si", 1.56, 8.18, -9.62], ["Si", 1.5, 8.07, -6.75], ["Si", -1.68, 10.97, -9.63], ["Si", -1.5, 11.15, -6.6], ["Si", -1.58, 4.78, -1.28], ["Si", -1.75, 4.88, 1.34], ["Si", -0.28, 6.38, -5.42], ["Si", 0.07, 6.15, -2.55], ["Si", 1.49, 11.21, -9.4], ["Si", 1.6, 11.17, -6.68], ["Si", 1.61, 4.72, -1.15], ["Si", 1.64, 4.83, 1.57], ["Si", -6.79, 12.86, -5.37], ["Si", -6.63, 12.89, -2.53], ["Si", -6.39, 6.49, 3.07], ["Si", -6.4, 6.55, 5.6], ["Si", -4.85, 8.11, -1.05], ["Si", -4.96, 8.28, 1.65], ["Si", -3.47, 9.83, -5.07], ["Si", -3.28, 9.66, -2.44], ["Si", -3.15, 12.8, -5.3], ["Si", -3.27, 12.81, -2.55], ["Si", -3.33, 6.65, 2.79], ["Si", -1.76, 14.42, -6.64], ["Si", -1.46, 8.1, -1.29], ["Si", -1.6, 8.08, 1.35], ["Si", -0.07, 9.56, -5.33], ["Si", 0.01, 9.77, -2.5], ["Si", 0.01, 12.7, -5.16], ["Si", 0.03, 12.8, -2.63], ["Si", 0.12, 6.56, 2.95], ["Si", 1.68, 14.24, -6.4], ["Si", 1.61, 7.97, -1.14], ["Si", 1.58, 7.99, 1.41], ["Si", 3.26, 9.6, -5.37], ["Si", 3.2, 9.52, -2.45], ["Si", 3.3, 12.65, -5.36], ["Si", 3.39, 13.03, -2.55], ["Si", 3.31, 6.38, 2.77], ["Si", 3.29, 6.61, 5.51], ["Si", -8.14, 11.3, -1.13], ["Si", -8.16, 11.31, 1.63], ["Si", -6.49, 16.03, -5.33], ["Si", -6.41, 16.07, -2.71], ["Si", -6.48, 9.78, 3.01], ["Si", -6.41, 9.76, 5.64], ["Si", -4.89, 11.34, -1.02], ["Si", -4.87, 11.38, 1.54], ["Si", -4.78, 8.15, 6.97], ["Si", -3.22, 16.1, -2.86], ["Si", -3.25, 9.81, 2.82], ["Si", -3.2, 9.76, 5.45], ["Si", -1.68, 11.33, -1.17], ["Si", -1.65, 11.41, 1.47], ["Si", 0.11, 15.74, -5.2], ["Si", 0.01, 15.88, -2.69], ["Si", -0.11, 9.82, 2.64], ["Si", -0.18, 9.87, 5.43], ["Si", 1.6, 11.29, -1.17], ["Si", 1.62, 11.25, 1.3], ["Si", 1.68, 8.31, 7.18], ["Si", 3.17, 16.16, -2.29], ["Si", 3.18, 9.49, 2.57], ["Si", 3.2, 9.97, 5.78], ["Si", 4.74, 11.23, -1.17], ["Si", 4.8, 11.15, 1.42], ["Si", 4.93, 8.32, 7.0], ["Si", 6.76, 16.13, -2.61], ["Si", -6.48, 12.89, 2.94], ["Si", -6.46, 12.86, 5.55], ["Si", -4.84, 14.47, -1.37], ["Si", -5.11, 14.57, 1.59], ["Si", -4.85, 17.78, -1.46], ["Si", -5.1, 17.83, 1.56], ["Si", -4.82, 11.37, 6.97], ["Si", -4.97, 11.6, 9.82], ["Si", -3.27, 12.97, 2.98], ["Si", -3.26, 12.97, 5.62], ["Si", -1.69, 14.47, -1.39], ["Si", -1.56, 14.6, 1.68], ["Si", -1.53, 17.96, -1.07], ["Si", -1.57, 17.85, 1.69], ["Si", -1.58, 11.49, 6.98], ["Si", 0.1, 19.39, -2.34], ["Si", -0.13, 12.96, 2.95], ["Si", -0.08, 13.14, 5.87], ["Si", 1.84, 14.41, -1.24], ["Si", 1.61, 14.38, 1.5], ["Si", 1.53, 17.71, -0.95], ["Si", 1.62, 17.72, 1.75], ["Si", 1.61, 11.39, 7.3], ["Si", 3.18, 19.31, -2.4], ["Si", 3.36, 12.87, 2.98], ["Si", 3.23, 13.17, 5.96], ["Si", 4.89, 14.77, -0.87], ["Si", 4.79, 14.48, 1.69], ["Si", 4.85, 17.75, -0.86], ["Si", -1.86, 8.05, -6.76], ["Si", 4.79, 11.43, 7.14], ["Si", -0.12, 9.5, -10.93], ["Si", 6.41, 13.01, 3.01], ["Si", 0.05, 2.96, -2.8], ["Si", -4.81, 14.53, 6.88], ["Si", -4.89, 14.64, 9.65], ["Si", -3.35, 16.08, 3.03], ["Si", -3.32, 16.26, 5.67], ["Si", -3.22, 13.22, 11.36], ["Si", -8.15, 11.2, -6.96], ["Si", -1.71, 14.62, 7.21], ["Si", -8.0, 4.68, 1.6], ["Si", -0.19, 16.18, 3.1], ["Si", -0.06, 16.15, 6.16], ["Si", -4.9, 11.17, -9.44], ["Si", -5.1, 11.34, -6.65], ["Si", -4.85, 4.87, -1.17], ["Si", -4.9, 4.69, 1.47], ["Si", -3.16, 6.27, -5.51], ["Si", -3.2, 6.52, -2.65], ["Si", -3.37, 19.37, 2.94], ["Si", -9.84, 9.49, -2.78], ["Si", -9.36, 6.52, 2.97], ["Si", -8.09, 14.52, -6.7], ["Si", -8.07, 8.02, -1.0], ["Si", -7.98, 8.17, 1.74], ["Si", -6.59, 9.7, -5.26], ["Si", -6.65, 9.79, -2.33], ["W", -11.21, 5.07, 4.24], ["W", -3.29, 3.18, 0.08], ["W", -1.66, 4.79, -4.04], ["W", -0.22, 6.43, -7.85], ["W", -0.01, 3.33, 0.39], ["W", -9.71, 9.46, 0.35], ["W", -6.47, 12.8, -8.08], ["W", -6.5, 6.44, 0.35], ["W", -5.07, 8.16, -3.64], ["W", -3.33, 9.46, -8.38], ["W", -3.15, 12.68, -8.08], ["W", -3.01, 6.51, -0.16], ["W", -1.94, 8.11, -4.22], ["W", -0.08, 9.61, -8.14], ["W", 0.05, 12.85, -7.73], ["W", 0.04, 6.39, 0.19], ["W", 1.66, 8.22, -3.83], ["W", -8.16, 14.46, -3.94], ["W", 3.24, 12.64, -8.2], ["W", -8.08, 11.31, 4.33], ["W", -8.28, 11.27, -3.86], ["W", -8.03, 8.16, 4.36], ["W", -6.53, 9.73, 0.31], ["W", -5.01, 11.17, -3.54], ["W", -4.82, 8.12, 4.3], ["W", -3.27, 9.77, 0.21], ["W", -1.64, 11.24, -3.85], ["W", -1.6, 8.3, 3.86], ["W", -0.04, 9.74, 0.08], ["W", 1.61, 11.17, -3.94], ["W", 1.62, 8.64, 4.3], ["W", 3.2, 9.52, 0.08], ["W", -6.21, 16.13, -0.17], ["W", -6.5, 13.01, 8.27], ["W", -6.54, 12.93, 0.22], ["W", -4.89, 14.37, -4.01], ["W", -6.39, 9.79, 8.26], ["W", -4.84, 11.33, 4.26], ["W", -3.26, 13.06, 0.17], ["W", -1.68, 14.34, -3.97], ["W", -3.05, 9.65, 8.05], ["W", -1.65, 11.48, 4.22], ["W", -0.08, 12.98, 0.16], ["W", 1.78, 14.37, -3.92], ["W", 1.69, 17.66, -3.52], ["W", 1.58, 11.72, 4.73], ["W", 3.2, 12.88, 0.19], ["W", 4.9, 14.32, -4.29], ["W", 4.9, 17.68, -3.84], ["W", 4.77, 11.62, 4.61], ["W", 6.29, 12.92, 0.11], ["W", -4.92, 14.5, 4.24], ["W", -3.18, 16.21, -0.36], ["W", -3.27, 12.95, 8.38], ["W", -1.62, 14.6, 4.43], ["W", -0.03, 16.26, 0.55], ["W", -0.07, 13.07, 8.61], ["W", 1.58, 14.86, 4.84], ["W", 3.13, 16.1, 0.36], ["W", -3.32, 19.5, 0.09], ["W", -3.45, 16.21, 8.18], ["W", -1.88, 17.83, 4.15], ["W", -0.01, 19.44, 0.42]]}, "notes_on_the_results": {"doubts": ["Above about 300 µΩ·cm, localisation and the functionals' too small gaps matter, so the true value may be far higher.", "The perfect crystal has few or slow carriers, which so few k-points sample poorly, so with few or weak defects the value may be off severalfold.", "A cell changed its shape by 4%, which a film's surroundings might not allow."]}, "run_times": ["relaxations with the learned potential PET-MAD, and not DFT, 5 runs (55 to 212 atoms): 39 to 140 s each on 4 vCPUs (AMD EPYC).", "PBEsol relaxation, in VASP, 7 runs (189 to 212 atoms): 356 to 4,236 s each on 32 vCPUs (AMD EPYC, Intel Xeon).", "r²SCAN single point with optical matrix elements, in VASP, 6 runs (189 to 212 atoms): 620 to 2,176 s each on 32 vCPUs (AMD EPYC, Intel Xeon).", "PBEsol single point with optical matrix elements, in VASP, 6 runs (189 to 212 atoms): 425 to 2,323 s each on 32 vCPUs (AMD EPYC, Intel Xeon).", "LDA single point with optical matrix elements, in VASP, 6 runs (189 to 212 atoms): 498 to 1,763 s each on 32 vCPUs (AMD EPYC, Intel Xeon)."]}